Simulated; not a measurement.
{"formula": "C22H42N4NiO6", "space_group": "P-1", "property": "electric field gradients and quadrupole couplings", "method": {"name": "r²SCAN+rVV10", "program": "our DFT code", "known_error": "In our tests on 74 crystals, none a known magnet or with a U, 83 quadrupole couplings lay typically 10% from the measured ones, but small ones can be far off, and in four salts with nearly degenerate d orbitals Fe's Mössbauer splittings were mostly 1.6 to 3 times too large."}, "notes": ["The gradients are for atoms at rest. Vzz is the tensor's principal value of largest size. A coupling is the size of eQVzz/h, for the isotope's tabulated quadrupole moment Q (Stone, IAEA, INDC(NDS)-0833, 2021). A site's number counts its element's sites in the structure's order.", "The gradient at Ni is less sure than the known error says. In our repeats of gradients over 0.3 × 10²¹ V/m² that passed our other checks, our DFT code's and VASP's sizes differed by over a quarter at 17 of 48 sites of Ni and 12 of 44 of Ir, against 4% of all others.", "The gradients are those of the magnetic state, whose order, uneven filling of the orbitals or slight distortion can give a site a gradient or an asymmetry that the structure's symmetry forbids. Where it makes a site's atoms differ, the largest is given. An NQR line leaves out the hyperfine field of that order, which would split it.", "Our tests had no ²H, and no ¹⁴N in a molecule. Where water or a CH₃, NH₃ or NH₄ group turns, a measured coupling is an average, and can be far smaller.", "The remaining notes are on the crystal's structure and ground state.", "Without a U, the gap in r²SCAN+rVV10 of a compound with moments on an open d shell can be several times too narrow.", "r²SCAN+rVV10 can choose the wrong magnetic order, or give one to a crystal that really has none."], "caution": "Some of these results are doubtful; see the notes after them.", "values": {"sites": {"N1": {"Vzz_1e21_V_per_m2": -7.89, "asymmetry": 0.14, "Vzz_axis": "at 70° to the line to its nearest atom, an H", "isotope": "14N", "quadrupole_coupling_size_MHz": 3.9, "highest_NQR_line_MHz": 3.06}, "N2": {"Vzz_1e21_V_per_m2": -7.56, "asymmetry": 0.42, "Vzz_axis": "at 63° to the line to its nearest atom, an H", "isotope": "14N", "quadrupole_coupling_size_MHz": 3.74, "highest_NQR_line_MHz": 3.19}, "H1": {"Vzz_1e21_V_per_m2": 2.91, "asymmetry": 0.13, "isotope": "2H", "quadrupole_coupling_size_MHz": 0.201, "highest_NQR_line_MHz": 0.157}, "H2": {"Vzz_1e21_V_per_m2": 2.66, "asymmetry": 0.03, "isotope": "2H", "quadrupole_coupling_size_MHz": 0.184, "highest_NQR_line_MHz": 0.139}, "H3": {"Vzz_1e21_V_per_m2": 2.6, "asymmetry": 0.04, "isotope": "2H", "quadrupole_coupling_size_MHz": 0.179, "highest_NQR_line_MHz": 0.136}, "H4": {"Vzz_1e21_V_per_m2": 3.45, "asymmetry": 0.13, "isotope": "2H", "quadrupole_coupling_size_MHz": 0.239, "highest_NQR_line_MHz": 0.187}, "H5": {"Vzz_1e21_V_per_m2": 2.76, "asymmetry": 0.02, "isotope": "2H", "quadrupole_coupling_size_MHz": 0.191, "highest_NQR_line_MHz": 0.144}, "H6": {"Vzz_1e21_V_per_m2": 2.75, "asymmetry": 0.02, "isotope": "2H", "quadrupole_coupling_size_MHz": 0.19, "highest_NQR_line_MHz": 0.144}, "H7": {"Vzz_1e21_V_per_m2": 2.76, "asymmetry": 0.02, "isotope": "2H", "quadrupole_coupling_size_MHz": 0.19, "highest_NQR_line_MHz": 0.144}, "H8": {"Vzz_1e21_V_per_m2": 2.78, "asymmetry": 0.0, "isotope": "2H", "quadrupole_coupling_size_MHz": 0.192, "highest_NQR_line_MHz": 0.144}, "H9": {"Vzz_1e21_V_per_m2": 2.71, "asymmetry": 0.01, "isotope": "2H", "quadrupole_coupling_size_MHz": 0.187, "highest_NQR_line_MHz": 0.141}, "H10": {"Vzz_1e21_V_per_m2": 2.58, "asymmetry": 0.04, "isotope": "2H", "quadrupole_coupling_size_MHz": 0.179, "highest_NQR_line_MHz": 0.136}, "H11": {"Vzz_1e21_V_per_m2": 2.69, "asymmetry": 0.05, "isotope": "2H", "quadrupole_coupling_size_MHz": 0.186, "highest_NQR_line_MHz": 0.142}, "H12": {"Vzz_1e21_V_per_m2": 2.74, "asymmetry": 0.03, "isotope": "2H", "quadrupole_coupling_size_MHz": 0.189, "highest_NQR_line_MHz": 0.143}, "H13": {"Vzz_1e21_V_per_m2": 2.68, "asymmetry": 0.02, "isotope": "2H", "quadrupole_coupling_size_MHz": 0.185, "highest_NQR_line_MHz": 0.139}, "H14": {"Vzz_1e21_V_per_m2": 2.83, "asymmetry": 0.02, "isotope": "2H", "quadrupole_coupling_size_MHz": 0.196, "highest_NQR_line_MHz": 0.148}, "H15": {"Vzz_1e21_V_per_m2": 2.68, "asymmetry": 0.06, "isotope": "2H", "quadrupole_coupling_size_MHz": 0.185, "highest_NQR_line_MHz": 0.141}, "H16": {"Vzz_1e21_V_per_m2": 2.63, "asymmetry": 0.03, "isotope": "2H", "quadrupole_coupling_size_MHz": 0.182, "highest_NQR_line_MHz": 0.138}, "H17": {"Vzz_1e21_V_per_m2": 2.77, "asymmetry": 0.02, "isotope": "2H", "quadrupole_coupling_size_MHz": 0.192, "highest_NQR_line_MHz": 0.145}, "H18": {"Vzz_1e21_V_per_m2": 2.66, "asymmetry": 0.02, "isotope": "2H", "quadrupole_coupling_size_MHz": 0.184, "highest_NQR_line_MHz": 0.139}, "H19": {"Vzz_1e21_V_per_m2": 2.77, "asymmetry": 0.03, "isotope": "2H", "quadrupole_coupling_size_MHz": 0.191, "highest_NQR_line_MHz": 0.145}, "H20": {"Vzz_1e21_V_per_m2": 2.29, "asymmetry": 0.18, "isotope": "2H", "quadrupole_coupling_size_MHz": 0.158, "highest_NQR_line_MHz": 0.125}, "H21": {"Vzz_1e21_V_per_m2": 2.8, "asymmetry": 0.02, "isotope": "2H", "quadrupole_coupling_size_MHz": 0.193, "highest_NQR_line_MHz": 0.146}, "Ni": {"Vzz_1e21_V_per_m2": 7.73, "asymmetry": 0.13, "isotope": "61Ni", "quadrupole_coupling_size_MHz": 30.3, "highest_NQR_line_MHz": 15.2}, "C1": {"Vzz_1e21_V_per_m2": -0.39, "asymmetry": 0.54}, "C2": {"Vzz_1e21_V_per_m2": 2.59, "asymmetry": 0.27}, "C3": {"Vzz_1e21_V_per_m2": 2.17, "asymmetry": 0.09}, "C4": {"Vzz_1e21_V_per_m2": -0.36, "asymmetry": 0.3}, "C5": {"Vzz_1e21_V_per_m2": -0.62, "asymmetry": 0.28}, "C6": {"Vzz_1e21_V_per_m2": 2.65, "asymmetry": 0.36}, "C7": {"Vzz_1e21_V_per_m2": 2.28, "asymmetry": 0.32}, "C8": {"Vzz_1e21_V_per_m2": -0.46, "asymmetry": 0.93}, "C9": {"Vzz_1e21_V_per_m2": -0.72, "asymmetry": 0.63}, "C10": {"Vzz_1e21_V_per_m2": -0.51, "asymmetry": 0.68}, "C11": {"Vzz_1e21_V_per_m2": 2.69, "asymmetry": 0.69}, "O1": {"Vzz_1e21_V_per_m2": -13.6, "asymmetry": 0.74, "isotope": "17O", "quadrupole_coupling_size_MHz": 8.45, "highest_NQR_line_MHz": 2.33}, "O2": {"Vzz_1e21_V_per_m2": -11.7, "asymmetry": 0.98, "isotope": "17O", "quadrupole_coupling_size_MHz": 7.23, "highest_NQR_line_MHz": 1.92}, "O3": {"Vzz_1e21_V_per_m2": 13.0, "asymmetry": 0.38, "isotope": "17O", "quadrupole_coupling_size_MHz": 8.04, "highest_NQR_line_MHz": 2.35}}}, "structure": {"cell": {"a": 7.107, "b": 9.167, "c": 10.127, "alpha": 107.31, "beta": 98.51, "gamma": 109.13}, "sites": [["N", "2i", 0.0307, 0.8213, 0.8331], ["N", "2i", 0.0805, 0.9145, 0.1614], ["H", "2i", 0.0592, 0.18, 0.8574], ["H", "2i", 0.0033, 0.623, 0.9766], ["H", "2i", 0.0692, 0.9747, 0.378], ["H", "2i", 0.108, 0.2777, 0.2027], ["H", "2i", 0.0926, 0.8377, 0.5073], ["H", "2i", 0.1095, 0.6683, 0.2543], ["H", "2i", 0.1693, 0.7177, 0.592], ["H", "2i", 0.167, 0.452, 0.6012], ["H", "2i", 0.2019, 0.4485, 0.4328], ["H", "2i", 0.2103, 0.9948, 0.7638], ["H", "2i", 0.1994, 0.6678, 0.786], ["H", "2i", 0.2536, 0.627, -0.0001], ["H", "2i", 0.2955, 0.2327, 0.5908], ["H", "2i", 0.3188, 0.8538, 0.3715], ["H", "2i", 0.3428, 0.8724, 0.909], ["H", "2i", 0.3702, 0.2401, 0.3007], ["H", "2i", 0.3666, 0.7002, 0.2449], ["H", "2i", 0.3828, 0.9358, 0.1622], ["H", "2i", 0.4357, 0.1219, 0.3925], ["H", "2i", 0.4486, 0.473, 0.8794], ["H", "2i", 0.4797, 0.3969, 0.5666], ["Ni", "1a", 0, 0, 0], ["C", "2i", 0.0513, 0.7678, 0.5769], ["C", "2i", 0.0587, 0.8908, 0.7195], ["C", "2i", 0.1065, 0.0383, 0.3028], ["C", "2i", 0.1637, 0.3701, 0.4966], ["C", "2i", 0.1662, 0.7051, -0.0011], ["C", "2i", 0.1947, 0.7669, 0.8765], ["C", "2i", 0.2343, 0.8385, 0.1496], ["C", "2i", 0.259, 0.7613, 0.2622], ["C", "2i", 0.3227, 0.1759, 0.3731], ["C", "2i", 0.326, 0.2972, 0.5157], ["C", "2i", 0.3781, 0.2936, 0.0298], ["O", "2i", 0.3107, 0.1577, 0.0473], ["O", "2i", 0.3427, 0.3121, 0.9106], ["O", "2i", 0.5057, 0.5723, 0.8513]], "relaxed_in": "r²SCAN+rVV10", "starting_structure": "a measured one from the Crystallography Open Database"}, "ground_state": {"method": "r²SCAN+rVV10", "program": "our DFT code", "energy_above_hull_meV_per_atom": 79, "magnetic_order": "ferromagnetic", "kind_of_order_is_decided_in_this_method": false}, "notes_on_the_results": {"notes": ["By Löwdin's projections, N1's p orbital along the axis of Vzz holds 1.65 electrons, and the two across it 1.21 each on average; N2's p orbital along the axis of Vzz holds 1.65 electrons, and the two across it 1.22 each on average. These counts move charge from anions to cations, so they compare only between sites with like neighbours, and to about 0.03 electron. In our tests such counts followed large changes of a gradient, but not always those of about 10%.", "Where the asymmetry is near 1, Vzz's sign and axis say little.", "The remaining notes are on the crystal's structure and ground state.", "Its volume ends 6% smaller than in the measured structure from which it began. The calculation leaves out thermal and zero-point expansion.", "The magnetic order is undecided, since the lowest states are too close to rank with confidence. The spins lie 7.1 Å or more apart and hardly couple, so they would be paramagnetic at all but the lowest temperatures.", "The gap depends on the order: in r²SCAN+rVV10 and on the same k-points, another state, with opposed spins and no net moment, has a gap that is 0.06 eV wider."]}, "run_times": {"this_property": ["Our DFT code, r²SCAN+rVV10 single point with electric field gradients (75 atoms, 96 k-points, spin-polarised): 3.6 min on 16 vCPUs (Intel Xeon).", "Our DFT code, r²SCAN+rVV10 single point (75 atoms, 96 k-points, spin-polarised): 2.5 min on 16 vCPUs (AMD EPYC).", "Together these used 96 vCPU-minutes."]}}